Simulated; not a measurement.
{"formula": "CdMoTeO6", "space_group": "P-42_1m", "property": "relaxed structure and ground state", "method": {"name": "optB86b-vdW", "program": "VASP 6.6.1", "in_general": "The crystal is relaxed with density functional theory in VASP, a plane-wave PAW code, using optB86b-vdW, a nonlocal van der Waals functional, with spin. DFT starts from a learned potential's guess (PET-MAD or PET-OMat) where that lies near the starting structure, and from the starting structure too where the guess goes far. A few collinear magnetic orders are tried wherever a moment survives, and the relaxation keeps the starting symmetry unless such an order lowers it. All this is at 0 K, for perfectly ordered crystals, without zero-point energy, spin–orbit coupling or a Hubbard U. VASP gives the energies, forces and stresses, and our own optimiser moves the atoms and the cell, with the stress corrected for the finite cutoff."}, "structure": {"cell": {"a": 5.293, "c": 9.041}, "sites": [["Cd", "2a", 0, 0, 0], ["Mo", "2c", 0, 0.5, 0.3164], ["Te", "2c", 0, 0.5, 0.7368], ["O", "4e", 0.1827, 0.6827, 0.4332], ["O", "4e", 0.2831, 0.7831, 0.7857], ["O", "4e", 0.305, 0.805, 0.1258]], "relaxed_in": "optB86b-vdW", "starting_structure": "a measured one from the Crystallography Open Database", "before_relaxation": {"space_group": "P-42_1m", "cell": {"a": 5.286, "c": 9.066}, "sites": [["Cd", "2a", 0, 0, 0], ["Mo", "2c", 0, 0.5, 0.314], ["Te", "2c", 0, 0.5, 0.7424], ["O", "4e", 0.1803, 0.6803, 0.4299], ["O", "4e", 0.2821, 0.7821, 0.7872], ["O", "4e", 0.309, 0.809, 0.1231]]}}, "values": {"volume_Å3_per_atom": 14.07, "density_g_per_cm3": 5.66, "formation_energy_eV_per_atom": -1.628, "band_gap_eV": 3.0, "least_direct_gap_eV": 3.17, "magnetic_order": "none"}, "measured": ["Measured at an unlisted temperature: a = 5.286 Å and c = 9.066 Å (Zhao et al., Journal of Materials Chemistry C, 2013; COD 7233205). The relaxed volume is the same. In the measured cell, the relaxed fractional coordinates put every atom within 0.06 Å of its measured place."], "notes_on_the_results": {"notes": ["Relaxed CdMoTeO₆: space group P-42_1m, 18 atoms in the primitive cell, 14.07 Å³ per atom, 5.66 g/cm³", "Neighbours: Cd has 8 O (4 at 2.23 and 4 at 2.71 Å). Mo has 4 O (2 at 1.73 and 2 at 1.87 Å) [MoO₄ tetrahedron, angles 105 to 121°]. Te has 4 O (2 at 1.92 and 2 at 2.16 Å, the nearest two 99° apart). O1 has 1 Mo at 1.73 Å. O2 has 1 Mo at 1.87 Å, 1 Te at 2.16 Å (Mo–O–Te 139°) and 2 Cd at 2.71 Å. O3 has 1 Te at 1.92 Å and 2 Cd at 2.23 Å. The shortest Cd–Cd distance is 3.74 Å and Cd–Mo 3.90 Å.", "The strongest bonds, judged by their lengths, form layers, and the shortest contact between those is O–O at 2.99 Å.", "Formation energy: −1.628 eV per atom, from hcp Cd (space group P6_3/mmc), bcc Mo (space group Im-3m), trigonal Te (space group P3_121) and O₂ molecules.", "Magnetism: no moments survive from a start with parallel spins.", "Band gap (optB86b-vdW): 3.00 eV, indirect, from Γ to a point near k = (0.45, 0, 0.48). The least direct gap is 3.17 eV, at a point near k = (0.41, 0.05, 0.5). Here k is in the reciprocal axes of the conventional cell."]}, "run_times": {"this_calculation": ["VASP, optB86b-vdW single point (18 atoms, 18 k-points, spin-polarised, light settings): 70 s on 32 vCPUs (AMD EPYC).", "The learned potential PET-OMat, finite-difference Hessian to precondition DFT's relaxation, 2 runs (18 atoms): 9 to 10 s each on 4 vCPUs (AMD EPYC).", "VASP, optB86b-vdW relaxation, 2 runs (18 atoms): 1.9 min (18 k-points, 4 steps) and 3.4 min (72 k-points, 3 steps) on 32 vCPUs (AMD EPYC).", "VASP, optB86b-vdW single point with band energies (18 atoms, 36 k-points, bands at 94 k-points): 2.9 min on 32 vCPUs (AMD EPYC).", "Together these used 5.0 vCPU-hours."]}}